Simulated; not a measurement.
{"formula": "Pt7SnSi2", "space_group": "I4/mmm", "property": "relaxed structure and formation energy", "method": {"name": "r²SCAN", "program": "our DFT code", "known_error": "On alloys and other crystals with few anions or none in our tests, it missed measured formation enthalpies by 0.05 eV per atom and volumes by 1.5% on average. Its competing phases and elements may have used any of our builds. Put on one zero, their energies agreed within 0.13 meV per atom in nine of ten, but about one magnetic run in fifty ended in another state."}, "notes": ["A learned potential took the relaxation's first steps, and DFT finished it. No distortion of lower symmetry was looked for, except any that an order of spins or orbitals brings, so the crystal may be unstable against one.", "The values with spin–orbit coupling rest on a further run, with no atom moved. All the others leave it out. In our tests on six compounds, our DFT code and VASP differed by 0.01 eV per atom on average in the coupling's effect on the formation energy.", "The hull is built from a list of measured and predicted phases of these elements, in the same method. Most of those were relaxed by a learned potential and then loosely by DFT, which in a few left the potential's cell as it was.", "In our tests the cohesive energies of 22 transition metals missed by 0.4 eV per atom on average, and a compound carries its elements' errors in proportion.", "The states at the Fermi level are averaged over about 0.1 eV.", "A label such as Pt1 counts that element's sites, in the structure's order.", "The formation energy is relative to fcc Pt, grey Sn and diamond Si.", "Our list of phases has no other structure of this formula, so none was compared.", "r²SCAN puts grey tin, the reference for Sn, about 0.1 eV per atom too far below white tin, the metal (against the real difference in Mehl et al., arXiv:2010.07168). So a metal's formation energy can be about 0.1 eV too high for each Sn atom, as our fit to measured intermetallics also finds, with a wide scatter. That changes its energy above the hull only where elemental Sn is a competing phase."], "values": {"formation_energy_eV_per_atom": -0.627, "energy_above_hull_meV_per_atom": 5, "cohesive_energy_eV_per_atom": 5.86, "band_gap_eV": 0.0, "states_at_fermi_level_per_eV_per_atom": 0.33, "unenhanced_sommerfeld_coefficient_mJ_per_K2_per_mol_of_atoms": 0.77, "density_g_per_cm3": 16.21, "volume_Å3_per_atom": 15.78, "magnetic_order": "none", "formation_energy_with_spin_orbit_eV_per_atom": -0.582, "band_gap_with_spin_orbit_eV": 0.0, "states_at_fermi_level_with_spin_orbit_per_eV_per_atom": 0.33, "dimensions_of_bonding": 3, "is_polar": false, "nearest_neighbours_Å": {"Pt–Si": 2.43, "Pt–Sn": 2.81}, "neighbours": {"Pt1": "4 Sn at 2.81 Å and 8 Pt at 2.90 Å [cuboctahedron]", "Pt2": "4 Si at 2.48 Å and 6 Pt (4 at 2.81 and 2 at 2.88 Å)", "Pt3": "2 Si at 2.43 Å (110° apart), 7 Pt (4 at 2.81, 1 at 2.88 and 2 at 2.90 Å) and 2 Sn at 2.90 Å", "Sn": "12 Pt (4 at 2.81 and 8 at 2.90 Å) [cuboctahedron]", "Si": "8 Pt (4 at 2.43 and 4 at 2.48 Å) [cube]"}, "shortest_distances_of_other_pairs_Å": {"Sn–Sn": 3.98, "Si–Si": 3.98}, "lowest_mixture_of_other_formulas": [{"formula": "Pt5SnSi", "space_group": "P4/mmm", "share_of_atoms": 0.7, "formation_energy_eV_per_atom": -0.574, "structure_is_from": "the Materials Project"}, {"formula": "Pt2Si", "space_group": "I4/mmm", "share_of_atoms": 0.3, "formation_energy_eV_per_atom": -0.769, "structure_is_from": "the Materials Project"}], "energy_above_that_mixture_meV_per_atom": 5}, "structure": {"cell": {"a": 3.98, "c": 19.929}, "sites": [["Pt", "2a", 0, 0, 0], ["Pt", "4d", 0, 0.5, 0.25], ["Pt", "8g", 0, 0.5, 0.1056], ["Sn", "2b", 0, 0, 0.5], ["Si", "4e", 0, 0, 0.1759]], "relaxed_in": "r²SCAN", "before_relaxation": {"source": "a calculated one from the Alexandria database", "space_group": "I4/mmm", "cell": {"a": 4.01, "c": 20.091}, "sites": [["Pt", "2a", 0, 0, 0], ["Pt", "4d", 0, 0.5, 0.25], ["Pt", "8g", 0, 0.5, 0.1058], ["Sn", "2b", 0, 0, 0.5], ["Si", "4e", 0, 0, 0.1761]]}}, "notes_on_the_results": {"notes": ["The relaxed crystal is itself among the listed phases, one from Alexandria.", "No lower state came from starting with parallel spins."]}, "run_times": {"relaxation_and_ground_state": ["The learned potential PET-MAD, first guess at the structure, which DFT may not use (10 atoms): 11 s on 4 vCPUs (Intel Xeon).", "Our DFT code, r²SCAN single point, 5 runs (10 atoms): from 7 s (243 k-points, light settings) to 16 s (675 k-points) on 4 vCPUs, summing to 55 s.", "Our DFT code, r²SCAN relaxation (10 atoms, 256 k-points, 5 steps): 9 s on 4 vCPUs (AMD EPYC 9R45).", "Our DFT code, r²SCAN single point with band energies (10 atoms, 288 k-points, bands at 157 k-points): 29 s on 4 vCPUs (Intel Xeon 6975P-C).", "Our DFT code, r²SCAN single point with density of states (10 atoms, 144 k-points, 1,152-point k-mesh for the density of states): 53 s on 4 vCPUs (AMD EPYC 7R43).", "Our DFT code, r²SCAN+SOC single point with density of states (10 atoms, 144 k-points, 1,152-point k-mesh for the density of states): 4.1 min on 4 vCPUs (AMD EPYC 7R43).", "Together these used 27 vCPU-minutes."]}}